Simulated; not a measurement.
{"series": "Core levels of the products of the adsorption of the hydrogen halides on bare InP(110)", "what_changes": "the halogen", "about": "These values are gathered from the members' own records, and the series may have further members that aren't given here. A pair of members is compared in the methods that have both. The methods disagree on it if two put it in opposite orders, each by more than any stated margin, and it's otherwise too close to tell if one is within that margin. Signs are counted likewise. A percentage is null where the mean size is within the margin. Agreement between methods doesn't show that they're right.", "quantities": [{"quantity": "shift of the named atom's line from the free molecule's, in eV", "methods_and_checks": ["Plane-wave PAW DFT in VASP 6.6.1, as the difference of total energies with and without a core hole, corrected on a surface for the hole's periodic images. Each functional takes the same structure, which r²SCAN+rVV10 in our DFT code relaxed, mostly from a learned potential's proposal. Each element's binding energies are tied to one measured line, so the functionals' agreement on their size shows little, and it's their changes between members that test them. The runs have a frozen core, and on our test molecules r²SCAN's 2p shifts of Al, Si, P and S were on average 6 to 7% larger than all-electron PySCF's, by up to 0.6 eV, and some metals' were off by as large a share or more. A small shift whose initial- and final-state parts nearly cancel can be off by a larger one. A member with unlike atoms of an element gives the sort that its note names. Unless the quantity names an element, that atom can be of another element from one member to the next, as the one that binds comes first. Outside metals each face has its own zero, its vacuum level, so a change of binding energy between faces includes that of their potentials, and spectra wouldn't show it as it stands. Members can differ in their site and coverage, and their own records have the known errors."], "members": [{"member": "HCl", "note": "2p3/2 of Cl, bonded to In of the surface; counted from free HCl's Cl bonded to H; its sort is unchecked against measurements", "r²SCAN": -5.0, "HSE06": -5.07, "PBEsol": -4.95}, {"member": "HBr", "note": "3d5/2 of Br, bonded to In of the surface; counted from free HBr's Br bonded to H; its sort is unchecked against measurements", "r²SCAN": -4.49, "HSE06": -4.54, "PBEsol": -4.43}], "agreement": {"margin": 0.1, "all methods": {"on_each_member's_sign": {"agree": 2, "disagree": 0}, "on_each_pair's_order": {"agree": 1, "disagree": 0}}, "HSE06 against r²SCAN": {"on_each_member's_sign": {"agree": 2, "disagree": 0}, "on_each_pair's_order": {"agree": 1, "disagree": 0}, "mean_difference": -0.06, "mean_absolute_difference_as_percent_of_the_mean_size": 1.3, "mean_absolute_difference_in_changes_between_members_as_percent_of_their_mean_size": 3.9}, "PBEsol against r²SCAN": {"on_each_member's_sign": {"agree": 2, "disagree": 0}, "on_each_pair's_order": {"agree": 1, "disagree": 0}, "mean_difference": 0.055, "mean_absolute_difference_as_percent_of_the_mean_size": 1.2, "mean_absolute_difference_in_changes_between_members_as_percent_of_their_mean_size": 2.0}}}, {"quantity": "shift from the substrate's own line, of a surface atom that the species has changed, in eV", "methods_and_checks": ["Plane-wave PAW DFT in VASP 6.6.1, as the difference of total energies with and without a core hole, corrected on a surface for the hole's periodic images. Each functional takes the same structure, which r²SCAN+rVV10 in our DFT code relaxed, mostly from a learned potential's proposal. Each element's binding energies are tied to one measured line, so the functionals' agreement on their size shows little, and it's their changes between members that test them. The runs have a frozen core, and on our test molecules r²SCAN's 2p shifts of Al, Si, P and S were on average 6 to 7% larger than all-electron PySCF's, by up to 0.6 eV, and some metals' were off by as large a share or more. A small shift whose initial- and final-state parts nearly cancel can be off by a larger one. A member with unlike atoms of an element gives the sort that its note names. Unless the quantity names an element, that atom can be of another element from one member to the next, as the one that binds comes first. Outside metals each face has its own zero, its vacuum level, so a change of binding energy between faces includes that of their potentials, and spectra wouldn't show it as it stands. Members can differ in their site and coverage, and their own records have the known errors."], "members": [{"member": "HCl", "note": "3d5/2 of surface In bonded to 3 P, and to Cl of the species; its sort is unchecked against measurements", "r²SCAN": -0.33, "HSE06": -0.33, "PBEsol": -0.3}, {"member": "HBr", "note": "3d5/2 of surface In bonded to 3 P, and to Br of the species; its sort is unchecked against measurements", "r²SCAN": -0.31, "HSE06": -0.32, "PBEsol": -0.28}], "agreement": {"margin": 0.1, "all methods": {"on_each_member's_sign": {"agree": 2, "disagree": 0}, "on_each_pair's_order": {"agree": 0, "disagree": 0, "too_close_to_tell": 1}}, "HSE06 against r²SCAN": {"on_each_member's_sign": {"agree": 2, "disagree": 0}, "on_each_pair's_order": {"agree": 0, "disagree": 0, "too_close_to_tell": 1}, "mean_difference": -0.005, "mean_absolute_difference_as_percent_of_the_mean_size": 1.6, "mean_absolute_difference_in_changes_between_members_as_percent_of_their_mean_size": null}, "PBEsol against r²SCAN": {"on_each_member's_sign": {"agree": 2, "disagree": 0}, "on_each_pair's_order": {"agree": 0, "disagree": 0, "too_close_to_tell": 1}, "mean_difference": 0.03, "mean_absolute_difference_as_percent_of_the_mean_size": 9.4, "mean_absolute_difference_in_changes_between_members_as_percent_of_their_mean_size": null}}}]}